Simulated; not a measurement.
{"film": "amorphous Y₂Si₂O₇", "guest": "Pt", "method": "Plane-wave PAW DFT in our DFT code, at Γ, in fixed periodic cells with one added atom of the guest. Many starts were proposed by a learned potential, and r²SCAN found every structure here, with a cutoff of 330 eV, coarse grids and a held total spin. Energies are single points at those structures, with a free spin and the program's search for lower electronic states, in r²SCAN, r²SCAN+rVV10 and PBEsol at 570 eV, and in HSE06 and DD-PBE0 at 510 eV. (The cutoffs are smooth, and the program's warnings quote their upper ends, 10% higher.) Another method may prefer another site, spin or path than r²SCAN's. DD-PBE0 is PBE0 with 1/ε∞ of exact exchange, here 0.32. A full shell with a wide gap was tested for a magnetic state only in r²SCAN. There is no spin–orbit coupling, and no thermal or zero-point term. A cell's highest filled and lowest empty Kohn–Sham levels are given where they lie at the guest, shifted for its images, which can put them outside the gap.", "cells": "The film is modelled by 5 periodic cells, with no surface, which were chosen from 8 for a low energy and a wide gap. They were quenched from the melt, with springs to keep hot anions from pairing: 5 by the learned potential NEP89, under 1 GPa, at a median of about 9 K/ps. The learned potential PET-MAD-S 1.6 then annealed each briefly and kept whichever of 210 or more local disturbances lowered it, and r²SCAN+rVV10 relaxed it to zero stress. This record uses 2 of them.", "check_against_measurements": "We found no measured energy of solution or charge level to check these against. Ten ions' bonds in silica, two silicate glasses and As₂Se₃ were a mean of 3.7% from those in X-ray absorption, and mostly too long, which missed our mark of 3%. The measured ions have compensating charges nearby, which these lack, and six are in a glass of another composition.", "known_errors": "Cells scatter by a median 0.14 eV, and in 10 trials another seed's first search moved the stablest energy by a mean of 0.15 eV (each about 6% of a typical one), and at worst by 0.65 eV. In cells four times as large, 9 energies at charge +1 moved by a mean of 0.02 eV (about 1%), 16 at +2 by 0.10 eV (2%), and 10 at higher charges by 0.25 eV (5%), and at worst by 0.53 eV. About a tenth of charged sites have a potential that is centred away from the guest, and can be further off. VASP's r²SCAN, at the same structures, differed from 21 energies of solution by a mean of 0.04 eV (1.5%). A search twice as hard found a site over 0.1 eV lower for 16 of 81 charges, and ended that much higher for 3. Real films have rarer and deeper sites, and other defects, than a few small cells do, and their density may differ.", "film_alone": {"atoms_in_a_cell": {"O": 70, "Si": 20, "Y": 20}, "density_g_per_cm3": 4.04, "r²SCAN_permittivity_at_Γ_as_a_median_of_three_cells": {"static": 10.99, "optical": 3.09}, "gap_at_Γ_eV": {"r²SCAN": 4.9, "r²SCAN+rVV10": 4.79, "PBEsol": 4.26, "HSE06": 6.02, "DD-PBE0": 7.46}}, "definitions": "An energy of solution is that of moving one atom from its own crystal (fcc Pt, relaxed in each semilocal method on a dense mesh), or from the vacuum, to the lowest site found in a cell. Any electrons go to or from the middle of that method's gap. A real contact sets another Fermi level, and each eV higher adds the charge × 1 eV, so a negative energy needn't mean that the metal dissolves. A charge is the whole cell's, and needn't be the guest's oxidation state. Its images are corrected by Kumagai and Oba's scheme. Charges from −1 to +4 were tried. A learned potential relaxed over 100 starts in a cell, in its voids and its bonds, and at each charge r²SCAN relaxed the lowest few and some others. In cell 1 r²SCAN also started from low sites found there for Ru, W and Rh. In cell 2 r²SCAN also started from low sites found there for Al, Co and Ti. The guest replaces no atom, so a slow reaction with the film could end lower. A charge has values only if r²SCAN leaves no loose electron, hole or spin in the film in at least half of the cells, though the film's own bonds may take up or give a pair of electrons. A level under 0 or over the gap lies in a band. Two of the film's atoms count as bonded up to 0.33 Å over their covalent radii's sum, unless both are Si, Ge, B or P and they share two or more N, O or C neighbours. A bond is listed as broken or made only if their distance also changes by over 0.5 Å, and a metal's contacts with metals, Si or Ge aren't listed.", "stablest_charge_at_mid-gap": {"r²SCAN": "0", "r²SCAN+rVV10": "+2", "PBEsol": "0", "HSE06": "+2", "DD-PBE0": "+2"}, "its_mean_energy_of_solution_eV": {"from_its_crystal": {"r²SCAN": 2.27, "r²SCAN+rVV10": 2.15, "PBEsol": 2.31}, "from_the_free_atom": {"r²SCAN": -3.4, "r²SCAN+rVV10": -3.96, "PBEsol": -4.1, "HSE06": -3.14, "DD-PBE0": -3.32}}, "references'_moments_μB": {"the_free_atom": 2.0}, "mean_charge_levels_over_the_valence_edge_eV": {"r²SCAN": {"+4/+3": 0.52, "+3/+2": 0.94, "+2/0": 2.42, "0/−1": 3.72}, "r²SCAN+rVV10": {"+4/+3": 0.52, "+3/+2": 0.93, "+2/0": 2.42, "0/−1": 3.73}, "PBEsol": {"+4/+3": 0.46, "+3/+2": 0.63, "+2/0": 2.08, "0/−1": 3.49}, "HSE06": {"+4/+3": 1.25, "+3/+2": 1.68, "+2/0": 3.31, "0/−1": 4.56}, "DD-PBE0": {"+4/+3": 1.99, "+3/+2": 2.49, "+2/0": 4.17, "0/−1": 5.42}}, "methods_agree_on": {"the_stablest_charge": false, "the_sign_from_its_crystal": true, "the_sign_from_the_free_atom": true}, "by_charge": {"−1": {"mean_from_its_crystal_eV": {"r²SCAN": 3.54, "r²SCAN+rVV10": 3.53, "PBEsol": 3.67}, "mean_from_the_free_atom_eV": {"r²SCAN": -2.12, "r²SCAN+rVV10": -2.58, "PBEsol": -2.75, "HSE06": -0.98, "DD-PBE0": -0.74}, "r²SCAN_lowest_sites": {"cell 1": {"from_its_crystal_eV": 3.65, "charge_correction_in_that_eV": 0.17, "film's_bonds_changed": {"broken": {"Y–O": 7, "Si–O": 1}, "made": {"Y–O": 7}}, "neighbours_Å": "O 2.15, Si 2.19, O 2.30, Y 2.90", "guest's_Bader_charge_e": -0.71, "cell's_moment_μB": 1.0, "guest's_Hirshfeld_moment_μB": 0.54, "highest_filled_level": {"over_the_film's_valence_edge_eV": 3.2, "share_on_the_guest": 0.46}, "lowest_empty_level": {"over_the_film's_valence_edge_eV": 4.35, "share_on_the_guest": 0.5}, "atoms_within_3.6_Å_of_the_guest_xyz": "O 1.87 -0.99 -0.35; Si 1.04 1.69 0.92; O -2.24 -0.14 -0.50; O 0.01 -0.08 -2.80; Y -0.79 -0.02 2.79; O 0.05 2.98 0.95; Si -3.04 0.28 0.82; O 0.13 -1.98 2.46; O 1.19 1.52 2.61; O 2.46 2.24 0.35; O -2.59 1.77 1.39; Si 0.93 1.21 -3.12; O 0.58 2.56 -2.33; O -2.77 -0.73 2.03; Y -2.37 0.46 -2.63; Y 2.19 -1.43 -2.45"}, "cell 2": {"from_its_crystal_eV": 3.43, "charge_correction_in_that_eV": 0.21, "film's_bonds_changed": {"broken": {"Y–O": 2}, "made": {"Y–O": 1}}, "neighbours_Å": "O 2.16, Y 2.87, Y 3.01, Y 3.06", "guest's_Bader_charge_e": -0.69, "cell's_moment_μB": 1.0, "guest's_Hirshfeld_moment_μB": 0.56, "highest_filled_level": {"over_the_film's_valence_edge_eV": 1.87, "share_on_the_guest": 0.48}, "lowest_empty_level": {"over_the_film's_valence_edge_eV": 3.41, "share_on_the_guest": 0.54}, "atoms_within_3.6_Å_of_the_guest_xyz": "O 0.90 1.82 0.76; Y -1.18 2.43 0.86; Y 0.52 -0.78 2.72; O 0.68 -2.37 -1.65; O 1.70 -2.16 1.14; Y 2.85 -0.94 -0.29; Y -1.97 -1.23 -2.00; O 2.23 -0.14 -2.21; O -1.03 -2.31 1.87; Si 1.09 -1.16 -2.73; Si 2.47 1.80 0.93; O -0.24 -0.36 -3.17; O 2.76 0.34 1.79; O -2.99 0.76 -1.55; O -3.09 -1.53 0.33; O -1.10 0.99 3.19; O -3.02 1.22 1.37"}}}, "0": {"mean_from_its_crystal_eV": {"r²SCAN": 2.27, "r²SCAN+rVV10": 2.19, "PBEsol": 2.31}, "mean_from_the_free_atom_eV": {"r²SCAN": -3.4, "r²SCAN+rVV10": -3.92, "PBEsol": -4.1, "HSE06": -2.54, "DD-PBE0": -2.44}, "r²SCAN_lowest_sites": {"cell 1": {"from_its_crystal_eV": 2.15, "film's_bonds_changed": {"broken": {"Si–O": 1}}, "neighbours_Å": "O 2.00, O 2.01, Si 2.27", "guest's_Bader_charge_e": -0.34, "cell's_moment_μB": 0, "highest_filled_level": {"over_the_film's_valence_edge_eV": 0.87, "share_on_the_guest": 0.49}, "lowest_empty_level": {"over_the_film's_valence_edge_eV": 4.39, "share_on_the_guest": 0.32}, "atoms_within_3.6_Å_of_the_guest_xyz": "O -1.53 1.03 0.77; O 1.39 -0.97 -1.08; Si 0.99 1.52 1.37; Y -1.14 2.41 -0.94; O 0.12 -1.55 2.56; Y -1.56 -0.14 2.60; Si 0.87 -2.45 -1.57; O -0.82 -2.42 -1.77; O 0.53 2.98 0.75; O 2.57 1.40 1.28; O 0.50 1.31 2.90; O 2.31 1.41 -1.84; O -1.95 1.09 -2.59; Y 3.43 0.10 -0.36"}, "cell 2": {"from_its_crystal_eV": 2.39, "film's_bonds_changed": {"broken": {"Y–O": 7}, "made": {"Y–O": 8}}, "neighbours_Å": "O 2.02, O 2.05, Y 2.77, Y 3.25", "guest's_Bader_charge_e": -0.16, "cell's_moment_μB": 0, "highest_filled_level": {"over_the_film's_valence_edge_eV": 0.74, "share_on_the_guest": 0.69}, "atoms_within_3.6_Å_of_the_guest_xyz": "O -1.36 1.41 0.49; O 1.23 -1.49 -0.66; O -1.38 -2.28 -0.56; Y 1.08 0.56 2.49; Si -2.76 0.53 0.26; Y -0.30 -1.55 -2.46; Y 2.84 0.45 -0.86; O 1.76 2.55 0.33; O -2.85 0.11 -1.27; O 1.04 0.20 -2.99; O 2.85 -0.41 1.35; Y -1.50 -2.27 1.76; O -2.87 -0.50 1.49; Si 1.40 -2.98 0.11; Y -0.89 3.33 -0.47; O -0.11 -1.12 3.29; O -0.77 2.35 -2.46; O 0.52 -3.25 1.41"}}}, "+1": {"mean_from_its_crystal_eV": {"r²SCAN": 2.71, "r²SCAN+rVV10": 2.6, "PBEsol": 3.02}, "mean_from_the_free_atom_eV": {"r²SCAN": -2.96, "r²SCAN+rVV10": -3.51, "PBEsol": -3.4, "HSE06": -2.46, "DD-PBE0": -2.53}, "r²SCAN_lowest_sites": {"cell 1": {"from_its_crystal_eV": 2.66, "charge_correction_in_that_eV": 0.07, "film's_bonds_changed": {"broken": {"Y–O": 8, "Si–O": 1}, "made": {"Y–O": 4, "Si–O": 1}}, "neighbours_Å": "O 2.08, O 2.15, O 2.33, O 2.62", "guest's_Bader_charge_e": 0.4, "cell's_moment_μB": 1.0, "guest's_Hirshfeld_moment_μB": 0.7, "highest_filled_level": {"over_the_film's_valence_edge_eV": 1.6, "share_on_the_guest": 0.61}, "lowest_empty_level": {"over_the_film's_valence_edge_eV": 2.88, "share_on_the_guest": 0.64}, "atoms_within_3.6_Å_of_the_guest_xyz": "O -0.13 -0.72 1.95; O 0.21 0.78 -1.99; O 1.55 -1.69 -0.40; O 2.50 0.71 -0.31; Y -0.98 -2.62 0.92; O -2.12 2.01 0.62; O 0.49 2.99 0.34; Y -1.97 0.63 2.32; Si -1.07 3.10 0.03; Si 1.06 -2.75 -1.54; Si -0.54 2.06 -2.68; O -2.88 -1.25 1.44; Y 2.65 -0.19 -2.27; O -1.96 -1.19 -2.66; O -0.40 -3.30 -1.17"}, "cell 2": {"from_its_crystal_eV": 2.75, "charge_correction_in_that_eV": -0.09, "film's_bonds_changed": {"broken": {"Y–O": 29, "Si–O": 1}, "made": {"Y–O": 24, "Si–O": 2}}, "neighbours_Å": "O 2.09, O 2.13, O 2.31, O 2.55, Y 3.01", "guest's_Bader_charge_e": 0.51, "cell's_moment_μB": 1.0, "guest's_Hirshfeld_moment_μB": 0.75, "highest_filled_level": {"over_the_film's_valence_edge_eV": 2.2, "share_on_the_guest": 0.58}, "lowest_empty_level": {"over_the_film's_valence_edge_eV": 3.89, "share_on_the_guest": 0.66}, "atoms_within_3.6_Å_of_the_guest_xyz": "O 1.75 -0.45 -1.05; O -1.54 0.26 1.45; O -0.07 2.30 -0.29; O -0.94 -2.16 -0.98; O 1.05 -1.65 2.11; O 0.45 1.59 2.43; Si 0.45 2.70 1.18; Y -0.99 -0.81 -2.73; O -1.95 1.15 -2.02; Y -3.02 0.71 -0.14; Si 3.19 0.04 -0.41; Si -1.08 0.74 2.95; O 3.14 0.10 1.19"}}}, "+2": {"mean_from_its_crystal_eV": {"r²SCAN": 2.32, "r²SCAN+rVV10": 2.15, "PBEsol": 2.42}, "mean_from_the_free_atom_eV": {"r²SCAN": -3.35, "r²SCAN+rVV10": -3.96, "PBEsol": -4.0, "HSE06": -3.14, "DD-PBE0": -3.32}, "r²SCAN_lowest_sites": {"cell 1": {"from_its_crystal_eV": 2.24, "charge_correction_in_that_eV": 0.49, "film's_bonds_changed": {"broken": {"Y–O": 5}, "made": {"Y–O": 3}}, "neighbours_Å": "O 2.00, O 2.00, O 2.08, O 2.12", "guest's_Bader_charge_e": 0.78, "cell's_moment_μB": 0, "highest_filled_level": {"over_the_film's_valence_edge_eV": 0.39, "share_on_the_guest": 0.58}, "lowest_empty_level": {"over_the_film's_valence_edge_eV": 3.81, "share_on_the_guest": 0.49}, "atoms_within_3.6_Å_of_the_guest_xyz": "O 0.56 -0.98 1.64; O 1.88 0.50 -0.46; O -1.90 -0.61 0.56; O -0.49 0.89 -1.87; O 0.17 2.97 0.23; Y -0.99 -2.72 0.78; Y -2.78 0.32 -1.33; Y 2.80 -1.20 0.80; O -2.45 2.06 0.33; O 2.18 -2.24 -1.04; Y -2.40 0.89 2.23; Si -1.38 3.20 -0.12; O -0.41 -3.27 -1.27; Y 2.59 -0.36 -2.42; Y 2.28 2.68 -0.60; O -0.46 1.54 3.22"}, "cell 2": {"from_its_crystal_eV": 2.4, "charge_correction_in_that_eV": 0.12, "film's_bonds_changed": {"broken": {"Y–O": 29, "Si–O": 1}, "made": {"Y–O": 24, "Si–O": 2}}, "neighbours_Å": "O 1.98, O 2.04, O 2.06, O 2.19", "guest's_Bader_charge_e": 0.91, "cell's_moment_μB": 0, "highest_filled_level": {"over_the_film's_valence_edge_eV": 0.84, "share_on_the_guest": 0.61}, "lowest_empty_level": {"over_the_film's_valence_edge_eV": 3.31, "share_on_the_guest": 0.54}, "atoms_within_3.6_Å_of_the_guest_xyz": "O 0.29 1.96 -0.13; O 1.74 -0.39 -0.99; O -1.44 0.37 1.43; O -0.83 -1.88 -0.76; O 1.11 -1.55 2.16; O -1.87 1.24 -1.94; Y -0.95 -0.72 -2.74; Si 0.62 2.72 1.25; O 0.57 1.67 2.53; Y -3.05 0.82 -0.11; Si 3.20 0.14 -0.37; Si -0.99 0.82 2.98; O 3.16 0.21 1.23; Si -2.25 -2.60 -0.43"}}}, "+3": {"mean_from_its_crystal_eV": {"r²SCAN": 3.83, "r²SCAN+rVV10": 3.61, "PBEsol": 3.92}, "mean_from_the_free_atom_eV": {"r²SCAN": -1.84, "r²SCAN+rVV10": -2.5, "PBEsol": -2.5, "HSE06": -1.81, "DD-PBE0": -2.08}, "r²SCAN_lowest_sites": {"cell 1": {"from_its_crystal_eV": 3.9, "charge_correction_in_that_eV": 1.07, "film's_bonds_changed": {"broken": {"Y–O": 10, "Si–O": 1}, "made": {"Y–O": 5, "Si–O": 1}}, "neighbours_Å": "O 1.97, O 2.00, O 2.03, O 2.07, O 2.43", "guest's_Bader_charge_e": 1.2, "cell's_moment_μB": 1.0, "guest's_Hirshfeld_moment_μB": 0.6, "highest_filled_level": {"over_the_film's_valence_edge_eV": -0.0, "share_on_the_guest": 0.45}, "lowest_empty_level": {"over_the_film's_valence_edge_eV": 1.3, "share_on_the_guest": 0.56}, "atoms_within_3.6_Å_of_the_guest_xyz": "O 1.79 0.47 -0.67; O -0.85 -0.79 1.63; O 0.69 -1.89 -0.27; O -0.28 2.05 0.12; O -0.33 0.64 -2.32; O 2.39 0.35 2.05; Si -1.77 2.67 -0.16; Y 2.91 -1.27 0.54; Si 0.38 -2.88 -1.59; O -2.93 1.66 0.32; Y -1.62 -2.88 0.80; Y 1.94 2.68 -0.86; Y 2.17 -0.39 -2.68; Y 0.67 -0.09 3.41; Y -2.73 0.53 2.21; O 0.53 -1.98 -2.93"}, "cell 2": {"from_its_crystal_eV": 3.75, "charge_correction_in_that_eV": 0.53, "film's_bonds_changed": {"broken": {"Y–O": 28, "Si–O": 1}, "made": {"Y–O": 21, "Si–O": 2}}, "neighbours_Å": "O 2.02, O 2.02, O 2.04, O 2.12, O 2.38, O 2.52", "guest's_Bader_charge_e": 1.34, "cell's_moment_μB": 1.0, "guest's_Hirshfeld_moment_μB": 0.67, "highest_filled_level": {"over_the_film's_valence_edge_eV": -0.1, "share_on_the_guest": 0.43}, "lowest_empty_level": {"over_the_film's_valence_edge_eV": 1.26, "share_on_the_guest": 0.63}, "atoms_within_3.6_Å_of_the_guest_xyz": "O -0.27 1.89 -0.67; O -1.70 0.30 1.06; O 1.58 -0.32 -1.26; O 0.70 -1.42 1.41; O -1.26 -1.49 -1.35; O 0.26 1.62 1.92; Si 0.29 2.71 0.63; Si -1.32 0.86 2.57; O 3.08 0.24 0.81; Si 3.09 0.19 -0.79; Si 0.83 -1.10 3.02; Y -3.24 0.83 -0.60; O -2.09 1.26 -2.43; O 1.88 2.96 0.62; O -0.34 -0.07 3.55"}}}, "+4": {"mean_from_its_crystal_eV": {"r²SCAN": 5.76, "r²SCAN+rVV10": 5.49, "PBEsol": 5.59}, "mean_from_the_free_atom_eV": {"r²SCAN": 0.09, "r²SCAN+rVV10": -0.62, "PBEsol": -0.83, "HSE06": -0.05, "DD-PBE0": -0.34}, "r²SCAN_lowest_sites": {"cell 1": {"from_its_crystal_eV": 6.0, "charge_correction_in_that_eV": 2.06, "film's_bonds_changed": {"broken": {"Y–O": 10, "Si–O": 1}, "made": {"Y–O": 6, "Si–O": 1}}, "neighbours_Å": "O 1.92, O 1.93, O 2.04, O 2.04, O 2.09", "guest's_Bader_charge_e": 1.5, "cell's_moment_μB": 0, "lowest_empty_level": {"over_the_film's_valence_edge_eV": 0.6, "share_on_the_guest": 0.47}, "atoms_within_3.6_Å_of_the_guest_xyz": "O 1.83 0.41 -0.41; O -0.60 -0.72 1.68; O 0.71 -1.90 -0.18; O -0.19 2.01 0.31; O -0.13 0.63 -1.99; Si -1.69 2.64 0.06; O -2.81 1.59 0.54; Si 0.47 -2.94 -1.47; O 2.49 0.27 2.25; Si -1.00 1.86 -2.67; Y 2.29 -0.47 -2.48; Y 3.04 -1.36 0.77; Y 2.07 2.67 -0.64; Y -1.51 -2.98 0.95; O 0.63 -2.04 -2.80"}, "cell 2": {"from_its_crystal_eV": 5.51, "charge_correction_in_that_eV": 1.21, "film's_bonds_changed": {"broken": {"Y–O": 25, "Si–O": 1}, "made": {"Y–O": 21, "Si–O": 1}}, "neighbours_Å": "O 2.00, O 2.02, O 2.02, O 2.04, O 2.08, O 2.16", "guest's_Bader_charge_e": 1.64, "cell's_moment_μB": 0, "highest_filled_level": {"over_the_film's_valence_edge_eV": -0.76, "share_on_the_guest": 0.29}, "lowest_empty_level": {"over_the_film's_valence_edge_eV": 1.41, "share_on_the_guest": 0.49}, "atoms_within_3.6_Å_of_the_guest_xyz": "O -1.72 0.31 0.96; O -0.22 1.80 -0.87; O 0.46 1.33 1.45; O 1.64 -0.32 -1.18; O 0.71 -1.43 1.33; O -1.05 -1.37 -1.29; Si 0.45 2.67 0.36; Si -1.37 0.78 2.50; Si 0.90 -1.09 2.94; Si 3.19 0.22 -0.83; O 3.26 0.22 0.77; O -0.29 -0.06 3.42; O -2.08 1.23 -2.51; Si -2.38 -2.34 -1.00; Y -3.34 0.96 -0.72; O 2.03 2.92 0.37"}}}}, "run_times": ["the guest's starting places, by geometry alone, 2 runs: 11 to 12 s each on 4 vCPUs (AMD EPYC 9755).", "relaxations with a learned potential, and not DFT, 24 runs (111 atoms): 6 to 28 s each on one shared H100.", "relaxations at each charge, in r²SCAN at the searches' cutoff, in our DFT code, 2 runs (111 atoms): 232 to 239 s each on one H100.", "relaxations at each charge, in r²SCAN at the searches' cutoff, in our DFT code, 12 runs (111 atoms): 485 to 889 s each on 4 vCPUs (AMD EPYC 9755).", "relaxations of the film with the guest taken out, in r²SCAN at the searches' cutoff, in our DFT code, 10 runs (110 atoms): 128 to 1,091 s each on 4 vCPUs (AMD EPYC 9755).", "single points in r²SCAN, with the search for lower states, in our DFT code, 10 runs (110 atoms): 68 to 382 s each on 8 vCPUs (AMD EPYC 9755).", "single points in r²SCAN, then r²SCAN+rVV10, then PBEsol, with the search for lower states, in our DFT code, 14 runs (110 to 111 atoms): 135 to 426 s each on 8 vCPUs (AMD EPYC 9755, Intel Xeon).", "single points in HSE06, then DD-PBE0, with the search for lower states, in our DFT code, 2 runs (110 atoms): 15 to 20 s each on one H200.", "single points in HSE06, then DD-PBE0, with the search for lower states, in our DFT code, 12 runs (111 atoms): 29 to 43 s each on one H100.", "the free atom in r²SCAN, in our DFT code (1 atoms): 597 s on 8 vCPUs (Intel Xeon).", "the free atom in r²SCAN+rVV10, in our DFT code (1 atoms): 1,055 s on 8 vCPUs (Intel Xeon).", "the free atom in PBEsol, in our DFT code (1 atoms): 42 s on 8 vCPUs (AMD EPYC).", "the free atom in HSE06, in our DFT code (1 atoms): 280 s on 8 vCPUs (Intel Xeon).", "the free atom in DD-PBE0, in our DFT code (1 atoms): 132 s on 8 vCPUs (AMD EPYC 9755).", "the guest's own crystal, relaxed in r²SCAN, in our DFT code (1 atoms): 18 s on 8 vCPUs (Intel Xeon).", "the guest's own crystal, relaxed in r²SCAN+rVV10, in our DFT code (1 atoms): 19 s on 8 vCPUs (Intel Xeon).", "the guest's own crystal, relaxed in PBEsol, in our DFT code (1 atoms): 13 s on 8 vCPUs (Intel Xeon)."]}